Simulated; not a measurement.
{"formula": "MnCo3Si4", "space_group": "R3", "property": "plasma frequency and Fermi velocity", "method": {"name": "r²SCAN", "program": "The DFT code and BoltzTraP2 26.3.1", "known_error": "In our tests on 28 metals, its plasma frequencies missed the measured ones by 13% in the median and were mostly too high, most of all in the magnets Fe and FeSn, at 1.7 and 2.6 times the measured."}, "notes": ["BoltzTraP2 interpolated the bands from 1136 irreducible k-points. The sums over the Fermi surface are at 300 K, without spin–orbit coupling. The plasma frequency is Drude's, unscreened. All electrons are taken to have one mean free path λ, which isn't calculated. Correlations that make electrons heavier are left out.", "These are the figures of the magnetic order that is given, and can change much with that order.", "The remaining notes are on the crystal's structure and ground state.", "r²SCAN puts the magnetic metals Cr, Fe and Co too low in energy beside many of their compounds, so one that has been made can seem unstable, most of all where that element is among its competing phases.", "r²SCAN can give a metal moments that are too large, or that the real one lacks, and can choose the wrong order."], "caution": "Some of these results are doubtful; see the notes after them.", "structure": {"cell": {"a": 6.261, "c": 7.632}, "sites": [["Mn", "3a", 0, 0, 0], ["Co", "9b", 0.0193, 0.7644, 0.4811], ["Si", "3a", 0, 0, 0.7048], ["Si", "9b", 0.1087, 0.3958, 0.9099]], "relaxed_in": "r²SCAN", "starting_structure": "a calculated one from the Open Quantum Materials Database"}, "values": {"plasma_frequency_eV": 0.58, "rms_fermi_velocity_1e5_m_per_s": 1.74, "resistivity_times_mean_free_path_1e-16_ohm_m2": 284, "lowest_plasma_frequency_eV": 0.34, "highest_plasma_frequency_eV": 0.88, "resistivity_times_mean_free_path_along_best_axis_1e-16_ohm_m2": 137, "resistivity_times_mean_free_path_along_worst_axis_1e-16_ohm_m2": 611, "spin_polarisation_of_current_percent": 96}, "ground_state": {"method": "r²SCAN", "program": "dft", "energy_above_hull_meV_per_atom": 32, "magnetic_order": "ferromagnetic"}, "notes_on_the_results": {"notes": ["The plasma frequency is 0.34 eV in the ab plane and 0.88 along c, with a root mean square of 0.58.", "The resistivity times λ is 611 × 10⁻¹⁶ Ω m² in the ab plane and 137 along c, with a harmonic mean of 284.", "The mean plasma frequency is 0.57 eV for the majority spin and 0.08 eV for the minority spin, which add in squares. In these sums the two spins have 0.04 and 0.01 states per eV and atom, with root-mean-square velocities of 1.88 and 0.59 × 10⁵ m/s. With one relaxation time, the current's spin polarisation is 96%, in favour of the majority spin.", "In this method it has few carriers, whose number rests on a slight overlap of the bands, so these figures are only rough."]}, "run_times": {"this_property": ["r²SCAN single point with band energies, 6 runs (8 atoms, 1,024 k-points, spin-polarised): from 19 s (bands at 148 k-points) to 28 s (bands at 568 k-points) on 16 vCPUs (AMD EPYC), summing to 2.4 min.", "BoltzTraP2, band interpolation and Boltzmann transport, 3 runs (8 atoms, 8 bands): from 5 s (148 irreducible k-points) to 8 s (1,136 irreducible k-points) on 4 vCPUs (Intel Xeon), summing to 19 s.", "Together these used 40 vCPU-minutes."]}}